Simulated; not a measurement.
{"title": "On bare NiO(100), ZrCl₄ converts the oxide: one Ni atom leaves with Cl ligands, and the rest of the reagent stays", "sort": "conversion", "process": "A model of a step in thermal atomic layer etching. Materials and reagents are varied systematically, so this pair needn't be a known or workable etch.", "surface": "bare NiO(100). The reacting atom is one of the top Ni atoms, chosen for its low coordination. It starts with 5 O as neighbours.", "notation": "Each energy is that of its equation's right side less the left, so it's negative where energy is released. What isn't in square brackets is a gas.", "series": [{"series": "On oxides, ZrCl₄ converts the oxide: a metal atom leaves with Cl ligands, and the rest of the reagent stays", "what_changes": "the surface", "here": "bare NiO(100)"}, {"series": "On the (100) face of a rock-salt oxide, ZrCl₄ converts the oxide: a metal atom leaves with Cl ligands, and the rest of the reagent stays", "what_changes": "the compound", "here": "NiO"}, {"series": "On bare NiO(100), a reagent converts the oxide: one Ni atom leaves with Cl ligands, and the rest of the reagent stays", "what_changes": "the reagent", "here": "ZrCl₄"}, {"series": "On bare NiO(100), MCl₄ converts the oxide: one Ni atom leaves with Cl ligands, and the rest of the reagent stays", "what_changes": "the central atom M", "here": "Zr"}], "method": {"slab": "The slab was cut from the crystal, at r²SCAN+rVV10's lattice, as a stoichiometric and nonpolar one whose ending the learned potential PET-MAD chose. Both its sides were relaxed in r²SCAN+rVV10 before its lowest atoms were held. Its ions start in high spin, in an antiferromagnetic order. The searches for lower electronic states keep that order, and no Hubbard U is used. For this record DFT relaxed all but the 64 held atoms of the slab's 160 (Ni₈₀O₈₀), in a periodic cell of 11.75 by 12.08 Å at 76° (1.38 nm²) that is 27.5 Å high.", "dft": "Plane-wave PAW DFT in our DFT code, with a cutoff of 570 eV (around which the plane waves fade out), the Γ point alone, Gaussian smearing of 0.02 eV and a dipole correction. Each gas is one molecule in a box, at the same cutoff. Structures were converged on r²SCAN+rVV10's own forces, to 0.03 eV/Å unless a doubt says otherwise, by our optimiser, in which a learned potential only chooses the next point. Each energy is then a single point with a search for lower electronic states, magnetic ones included. The values in HSE06-D3(BJ), rev-vdW-DF2, RPBE and ωB97M-V are such single points on r²SCAN+rVV10's structures, and not those methods' own minima or saddles. RPBE has no dispersion term, so can put a state that dispersion binds, as it does a large adsorbed molecule, far too high.", "search": "Each changed surface was searched with the potential PET-MAD-S 1.6, learned from r²SCAN without spin, with D3(BJ) added, in 432 relaxations from random starts, short hot dynamics, ligands placed anew and hops of anions. That potential was shown Mg in place of Ni. The lowest forms were then annealed and ranked again by a second learned potential, for further starts. Only forms in which every ligand is whole and bonded to some metal atom or the new centre, and no other metal atom has moved by over 1.6 Å, were counted. Those counts include a deeper search, from new starts and with more moves of anions, for the surface with 1 Zr in place of its Ni atom, and 2 Cl adsorbed. Molecules' shapes and spins were searched with the learned potential OrbMol-v2. DFT relaxed the lowest one or few of each, and its own lowest is given. A lower form may exist."}, "known_errors": ["This sort of step hasn't been checked against measurements on surfaces.", "A search with twice the effort and another seed led DFT to a form of one of the changed surfaces over 0.1 eV lower in 11 of 46 repeated cases (by up to 1.33 eV). Those repeats were made without any deeper search. On halides, slabs with 1.5 to 2.1 times the atoms changed 12 cases' energies by 0.076 eV on average (2.1% of their mean size), and by at most 0.22. VASP, on the same structures and where it found the same total moments, changed 26 cases' energies by 0.035 eV on average (1.3% of their mean size), and by at most 0.18. A finer k-mesh changed 24 cases' energies by 0.007 eV on average (0.2% of their mean size), and by at most 0.08.", "With two or more ligands on the atom, one search alone can miss a far lower form. ", "Molecules and crystals passed our check of the changes between like cases, against measured or tabulated enthalpies, which include the vibrations that these energies lack. r²SCAN+rVV10's mean errors, with their shares of the enthalpies' mean size, were 0.17 eV (5%) for 19 sublimations of halides, 0.10 eV (9%) for 13 gaseous dimers and adducts, 0.31 eV (33%) for 9 gas reactions that each exchange two to four F for Cl (half of it from InF₃ alone) and 0.33 eV (35%) for 4 reactions that form gaseous acetylacetonates. In the first two groups its values mostly lie above the enthalpies. On r²SCAN+rVV10's structures the four shares were 4, 8, 50 and 52% in HSE06-D3(BJ); 11, 10, 39 and 46% in rev-vdW-DF2; 43, 42, 41 and 53% in RPBE; 4, 5, 35 and 24% in ωB97M-V.", "Energies are electronic ones, extrapolated to no smearing, with no zero-point, thermal or entropy terms and no spin–orbit coupling. They hold for this slab and coverage, and the slab's size wasn't varied for this case.", "These are differences between minima. No barrier was calculated, nor any decomposition of the ligands, and each gas is the one written molecule, though some would condense or form larger ones.", "A conversion counts from the free reagent and the bare surface, so it includes the binding of all that stays. The merely adsorbed reagent may lie far lower, so a negative value doesn't show that the oxide is etched."], "values": [{"quantity": "energy of the conversion", "definition": "[the starting surface] + ZrCl₄ → [the surface with 1 Zr in place of its Ni atom, and 2 Cl adsorbed] + NiCl₂", "eV": {"r²SCAN+rVV10": -1.47, "HSE06-D3(BJ)": -1.76, "rev-vdW-DF2": -1.62, "RPBE": -0.84, "ωB97M-V": -1.69}, "agreement": "The 4 methods with dispersion agree on the sign, and span 0.29 eV, or 20% of r²SCAN+rVV10's value. RPBE, without dispersion, has the same sign as r²SCAN+rVV10."}], "notes": ["HSE06-D3(BJ)'s values are less sure, since the program warned of the starting surface and the surface with 1 Zr in place of its Ni atom, and 2 Cl adsorbed (dispersion reference change).", "D3's coefficients for Ni switch near these structures, by a step of about 0.05 eV for each such atom, so HSE06-D3(BJ)'s values, and any that build on them, are less sure."], "states": {"about": "All of these are r²SCAN+rVV10's, unless a key names another method. An atom's number is its place in the cell, and a bonded neighbour is any atom within about 1.3 times the sum of the covalent radii. Atoms' moments are Hirshfeld's. A slab's gap and edges are those of the whole thin slab at its k-points, surface states and underside included, so they aren't the material's own. Where a molecule has no bound empty level, its LUMO is a state of its box. The dipole is the whole cell's, and is positive where its positive end is on top. Numbers differ from state to state. Positions are those of the reacting atom, its ligands and their bonded neighbours, or of the atoms around a vacancy, with the vacuum along +z.", "each": [{"state": "the starting surface", "formula": "Ni₈₀O₈₀", "bonded_neighbours_Å": {"Ni76": "O123 2.05, O131 2.07, O142 2.07, O139 2.08, O138 2.08"}, "bonds_that_tie_it_to_the_surface_Å": {"Ni76": [2.05, 2.07, 2.07, 2.08, 2.08]}, "bader_charges_e": {"Ni76": 1.24}, "moments_muB": {"cell": 0.0, "Ni76": -1.6, "sizes on the other Ni": "1.55 to 1.60"}, "gap_eV": {"r²SCAN+rVV10": 1.92, "HSE06-D3(BJ)": 3.71}, "band_edges_from_the_vacuum_eV": {"r²SCAN+rVV10": {"highest_filled": -4.81, "lowest_empty": -2.89}, "HSE06-D3(BJ)": {"highest_filled": -5.58, "lowest_empty": -1.87}}, "dipole_e_Å": 0.0, "positions_Å": "Ni76 4.41 7.27 14.25; O123 4.41 7.30 12.20; O131 2.94 5.81 14.26; O138 2.94 8.74 14.26; O139 5.88 8.74 14.26; O142 5.88 5.81 14.26"}, {"state": "ZrCl₄", "formula": "ZrCl₄", "bonded_neighbours_Å": {"Zr1": "Cl5 2.32, Cl2 2.32, Cl4 2.32, Cl3 2.32"}, "bader_charges_e": {"Zr1": 2.35, "Cl5": -0.59}}, {"state": "the surface with 1 Zr in place of its Ni atom, and 2 Cl adsorbed", "formula": "Ni₇₉ZrO₈₀Cl₂", "other_starts_relaxed_by_dft_lie_higher_by_eV": [0.0, 0.01, 0.37], "bonded_neighbours_Å": {"Zr160": "O137 2.14, O138 2.14, O141 2.14, O130 2.15, O122 2.45, Cl161 2.60, Cl162 2.60"}, "bonds_that_tie_it_to_the_surface_Å": {"Zr160": [2.14, 2.14, 2.14, 2.15, 2.45]}, "ligands'_bonds_to_metal_atoms_Å": ["Cl: Cl161–Ni54 2.51, Cl161–Zr160 2.60", "Cl: Cl162–Ni71 2.49, Cl162–Zr160 2.60"], "bader_charges_e": {"Zr160": 2.58, "Cl161": -0.67, "Cl162": -0.67, "sum over the ligands": -1.34}, "moments_muB": {"cell": 2.0, "Zr160": 0.03, "sizes on the other Ni": "1.55 to 1.62"}, "gap_eV": {"r²SCAN+rVV10": 1.89, "HSE06-D3(BJ)": 3.76}, "band_edges_from_the_vacuum_eV": {"r²SCAN+rVV10": {"highest_filled": -5.77, "lowest_empty": -3.88}, "HSE06-D3(BJ)": {"highest_filled": -6.65, "lowest_empty": -2.89}}, "dipole_e_Å": -0.73, "positions_Å": "Ni54 4.41 4.36 14.39; Ni71 4.41 10.21 14.39; O122 4.41 7.29 12.28; O130 2.89 5.87 14.19; O137 2.89 8.69 14.20; O138 5.93 8.69 14.20; O141 5.92 5.87 14.19; Zr160 4.41 7.29 14.73; Cl161 4.41 5.50 16.62; Cl162 4.41 9.09 16.61"}, {"state": "NiCl₂", "formula": "NiCl₂", "bonded_neighbours_Å": {"Ni1": "Cl3 2.04, Cl2 2.04"}, "bader_charges_e": {"Ni1": 0.99, "Cl2": -0.49, "Cl3": -0.49}, "moments_muB": {"molecule": 2.0, "Ni1": 1.55, "Cl2": 0.22, "Cl3": 0.22}, "homo_lumo_gap_eV": {"r²SCAN+rVV10": 2.19, "HSE06-D3(BJ)": 4.02}, "positions_Å": "Ni1 8.01 8.00 8.50; Cl2 8.16 7.54 6.52; Cl3 7.86 8.46 10.48"}]}, "run_times": ["r²SCAN+rVV10 relaxation in our DFT code, with the learned potential PET-MAD choosing the steps, 5 runs (160 to 162 atoms): 346 to 882 s each on 16 vCPUs (AMD EPYC, Intel Xeon).", "r²SCAN+rVV10 single point in our DFT code, with a search for lower electronic states, 5 runs (160 to 162 atoms): 182 to 431 s each on 16 vCPUs (AMD EPYC, AMD EPYC 9755, Intel Xeon, Intel Xeon 6975P-C).", "search for low forms with the learned potential PET-MAD and D3(BJ), 4 runs (161 to 162 atoms): 1,898 to 3,890 s each on 16 vCPUs (AMD EPYC).", "search for low forms with the learned potential PET-MAD and D3(BJ) (160 atoms): 2,071 s on 32 vCPUs (AMD EPYC).", "rev-vdW-DF2 single point in our DFT code, with a search for lower electronic states, 2 runs (160 to 162 atoms): 80 to 130 s each on 16 vCPUs (AMD EPYC, Intel Xeon).", "RPBE single point in our DFT code, with a search for lower electronic states, 2 runs (160 to 162 atoms): 66 to 280 s each on 16 vCPUs (AMD EPYC, Intel Xeon).", "HSE06-D3(BJ) single point in our DFT code, with a search for lower electronic states (160 atoms): 31 s on one H200.", "ωB97M-V single point in our DFT code, with a search for lower electronic states (160 atoms): 80 s on one H200.", "search for a molecule's low forms with the learned potential OrbMol-v2, 2 runs (3 to 5 atoms): 11 to 17 s each on 8 vCPUs (AMD EPYC, Intel Xeon).", "r²SCAN+rVV10 relaxation of a molecule in our DFT code, with the learned potential OrbMol-v2 choosing the steps, 2 runs (3 to 5 atoms): 17 to 90 s each on 16 vCPUs (AMD EPYC).", "r²SCAN+rVV10 single point of a molecule in our DFT code, with a search for lower electronic states, 2 runs (3 to 5 atoms): 36 to 88 s each on 8 vCPUs (AMD EPYC).", "rev-vdW-DF2 single point of a molecule in our DFT code, with a search for lower electronic states, 2 runs (3 to 5 atoms): 20 to 54 s each on 8 vCPUs (AMD EPYC).", "RPBE single point of a molecule in our DFT code, with a search for lower electronic states, 2 runs (3 to 5 atoms): 10 to 25 s each on 8 vCPUs (AMD EPYC).", "HSE06-D3(BJ) single point of a molecule in our DFT code, with a search for lower electronic states, 2 runs (3 to 5 atoms): 12 to 13 s each on one H200.", "ωB97M-V single point of a molecule in our DFT code, with a search for lower electronic states (5 atoms): 21 s on one H100.", "anneals by molecular dynamics, and relaxations with a learned potential, and not DFT (162 atoms): 135 s on one shared H100.", "HSE06-D3(BJ) single point in our DFT code, with a search for lower electronic states (162 atoms): 31 s on one H100.", "ωB97M-V single point in our DFT code, with a search for lower electronic states (162 atoms): 98 s on one H100.", "ωB97M-V single point of a molecule in our DFT code, with a search for lower electronic states (3 atoms): 22 s on one H200."]}